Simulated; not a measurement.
{"formula": "Ag2AlBS4", "space_group": "I-4", "property": "Pockels effect", "method": {"name": "r²SCAN perturbation theory for χ⁽²⁾, the Raman tensors, the Born charges and the vibrations at Γ, in a clamped cell at 0 K and at low optical frequency", "program": "The DFT code, with our own scripts for combining those by Veithen, Gonze and Ghosez's formula", "known_error": "In our tests on ten bulk crystals with gaps over 1.5 eV in r²SCAN, a main entry was typically 16% from the measured one and 0.6 to 1.3 times it, but three or four times off against films of AlN and GaN, and other entries were rougher."}, "notes": ["r is in Voigt's notation, with x, y and z along a, b and c. Symmetry gives the entries that aren't listed, and all change sign in the inverted crystal.", "Each largest value is over all polarisations of the light and directions of the field. The field's sense, which isn't given, is the one that makes r positive, and its parts' signs follow that.", "A field E changes the refractive index n by −n³rE/2.", "The remaining notes are on the crystal's structure and ground state.", "r²SCAN puts Cu's and Ag's filled d levels too high, so such a compound's gap is typically 0.6 to 1.1 eV too narrow, and can close."], "structure": {"cell": {"a": 5.59, "c": 9.546}, "sites": [["Ag", "2a", 0, 0, 0], ["Ag", "2c", 0, 0.5, 0.25], ["Al", "2b", 0, 0, 0.5], ["B", "2d", 0, 0.5, 0.75], ["S", "8g", 0.1821, 0.2784, 0.6353]], "relaxed_in": "r²SCAN", "starting_structure": "a calculated one from the Alexandria database"}, "values": {"largest_r_pm_per_V": 1.9, "largest_n3r_pm_per_V": 28.2, "largest_n3r_over_the_permittivity_along_the_field_pm_per_V": 3.31, "of_the_largest_r": {"light_polarised": "at θ = 51° from z and φ = −39° from x", "field": "at θ = 63° from z and φ = −39° from x", "electrons_part_pm_per_V": 0.92, "ions_part_pm_per_V": 0.98, "clamped_permittivity_along_the_field": 8.55, "vibrations_that_give_most": [{"frequency_cm-1": 127, "part_pm_per_V": 0.39, "kinetic_energy": "44% on Ag, 39% on S and 14% on Al"}, {"frequency_cm-1": 210, "part_pm_per_V": 0.18, "kinetic_energy": "79% on S and 13% on Ag"}, {"frequency_cm-1": 292, "part_pm_per_V": 0.12, "kinetic_energy": "70% on S and 20% on Al"}]}, "r_pm_per_V": {"r41": -1.69, "r63": -1.41, "r51": 0.35, "r13": 0.3}, "electrons_parts_pm_per_V": {"r41": -0.78, "r63": -0.72, "r51": 0.28, "r13": 0.26}, "ions_parts_pm_per_V": {"r41": -0.91, "r63": -0.69, "r51": 0.07, "r13": 0.04}, "refractive_indices_for_light_polarised": {"across c": 2.493, "along c": 2.395}}, "ground_state": {"method": "r²SCAN", "program": "dft", "energy_above_hull_meV_per_atom": 28, "magnetic_order": "none"}, "notes_on_the_results": {"notes": ["The electrons' response keeps r²SCAN's own gap, which is about 2.6 eV on its k-mesh, though a mesh can miss the band edges. The cell is clamped, as above its acoustic resonances, so the part that a piezoelectric strain adds is left out.", "The product n³r is largest for about the same light and field as r.", "The ratio of n³r to the clamped permittivity along the field is largest for about the same light and field as r."]}, "run_times": {"this_property": ["r²SCAN DFPT Raman tensors and χ⁽²⁾ with their ground state (8 atoms, 4×4×4 k-mesh, 6×6×6 k-mesh for the density and further k-points of its own for the field's response): 71 s on 16 vCPUs (AMD EPYC).", "r²SCAN DFPT Γ-point phonons, permittivity and Born charges with their ground state (8 atoms, 5×5×5 k-mesh, further k-points of its own for the field's response): 19 s on 16 vCPUs (AMD EPYC).", "Together these used 24 vCPU-minutes."]}}